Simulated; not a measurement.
{"formula": "InVO4", "space_group": "Cmcm", "property": "point defect", "of": {"defect": "V vacancy"}, "method": {"name": "r²SCAN supercell at one k-point, searched from several starting structures in PBEsol, corrected for its size, and set against HSE06's band edges", "program": "VASP 6.6.1, with our DFT code for the band edges and the permittivity, and pydefect 0.10.1 for the correction", "known_error": "This sort of defect wasn't checked systematically, but donors' levels deeper than 0.1 eV were 0.4 eV from measured ones on average, and anion vacancies' 0.6 eV; formation energies were 0.5 eV off for Schottky and Frenkel pairs, nearly all in halides, and a like calculation of neutral oxygen vacancies was 0.8 eV off."}, "notes": ["Charges from +3 to −5 were calculated, in a supercell of 72 atoms whose images lie 9.6 Å apart. There, at one mean-value k-point, away from Γ, VASP relaxed 61 defect structures with PBEsol, and then, with r²SCAN, the best at each charge that the defect held. A relaxation stops, often at its first step in the second functional, once it is predicted to gain under 4 meV more in the first or 8 meV in the second, and that gain is counted. One that runs out of steps may have up to 50 meV left. The size correction (after Kumagai and Oba) uses a static permittivity of 7.9 to 10.8 by axis.", "Each charge's spin was chosen at a k-point that splits degenerate levels, and in PBEsol unless another came close there, so a higher one may be the true one. Only the nearest neighbours are listed, so longer bonds may be left out.", "The remaining notes are on the crystal's structure and ground state.", "In our tests on thirteen oxides of pentavalent V, the gap in r²SCAN was from 13% narrower than the measured one to 30% wider, and more often wider."], "caution": "Some of these results are doubtful; see the notes after them.", "structure": {"cell": {"a": 5.745, "b": 8.523, "c": 6.645}, "sites": [["In", "4a", 0, 0, 0], ["V", "4c", 0, 0.3599, 0.25], ["O", "8f", 0, 0.248, 0.0458], ["O", "8g", 0.2431, 0.9752, 0.25]], "relaxed_in": "r²SCAN", "starting_structure": "a measured one from the Crystallography Open Database"}, "values": {"stable_charges": null, "transition_levels": null, "formation_energy_with_fermi_level_at_valence_band_top_eV": null, "formation_energy_with_fermi_level_in_mid_gap_eV": null}, "ground_state": {"method": "r²SCAN", "program": "our DFT code", "energy_above_hull_meV_per_atom": 0, "magnetic_order": "none"}, "notes_on_the_results": {"notes": ["The band edges are HSE06's, by our DFT code, 4.7 eV apart. Aligned by the mean electrostatic potential, HSE06's valence-band top lies 0.67 eV below r²SCAN's, and its conduction-band bottom 0.47 eV above r²SCAN's, whose gap is 3.57 eV with the supercell's settings. Unless it is said below, a deep level stays put while those edges move, so its depth changes by that edge's shift.", "The defect's levels aren't settled, since at a charge of −4 a run didn't finish or didn't settle.", "The study goes on without counting those runs of the defect, so none of the numbers below is settled. That leaves no calculated state at a charge of −4, though one there may be stable. It may lie far lower, so any formation energy below may be far too high, and any charge beyond those that were calculated is a guess. As the Fermi level rises through the gap, the defect's charge goes from +3 to +2, then +1, then 0, then −1, then −2, then −3. (+3/+2) lies 0.15 eV above the valence-band top and 4.56 eV below the conduction-band bottom. (+2/+1) lies 1.49 eV above the valence-band top and 3.22 eV below the conduction-band bottom. (+1/0) lies 2.55 eV above the valence-band top and 2.16 eV below the conduction-band bottom. (0/−1) lies 2.85 eV above the valence-band top and 1.86 eV below the conduction-band bottom. (−1/−2) lies 3.15 eV above the valence-band top and 1.56 eV below the conduction-band bottom. (−2/−3) lies 4.40 eV above the valence-band top and 0.31 eV below the conduction-band bottom.", "At a charge of −3, one In atom nearby moves 1.8 Å towards the site, and then has 5 O at 2.04 to 2.27 Å, and two O have formed a bond of 1.47 Å. At a charge of −2, with one unpaired electron and 96% of the atoms' spin on two O, its 4 nearest O (at first 1.66 to 1.77 Å away) move by up to 0.2 Å outwards and 0.4 Å inwards, and two O have formed a bond of 1.33 Å. At a charge of −1, with two unpaired electrons and 79% of the atoms' spin on two O, one O atom nearby moves 1.5 Å, into the empty site, and then has 1 O at 1.27 Å. At a charge of 0, with one unpaired electron and 76% of the atoms' spin on two O, one O atom nearby moves 1.8 Å, into the empty site, and then has 2 O at 1.34 to 1.44 Å. At a charge of +1, one O atom nearby moves 1.5 Å, into the empty site, and then has 2 O at 1.38 to 1.49 Å, while one other O atom moves 1.4 Å towards the site, and 4 atoms have between them formed 3 O–O bonds of 1.38 to 1.50 Å.", "Formation energy, not settled: 6.22 eV with the Fermi level in mid-gap (2.22 eV at the valence-band top and 2.67 eV at the conduction-band bottom), under the conditions of growth that favour the defect most, with a chemical potential, counted from the element at 0 K, of −6.31 eV for V, in equilibrium with O₂ gas at 1000 K and 1 bar and solid In₂O₃ from the Materials Project. Under the conditions that favour it least, it costs 2.91 eV more.", "At a charge of 0 the defect can capture a hole from the valence-band top, which frees 2.55 eV. Its luminescence isn't settled, since its levels aren't, so these numbers are only for information. The atoms then move, by 7.9 amu^½ Å in mass-weighted distance, and give 1.95 eV to phonons, so the emission peaks at 0.60 eV. Of that relaxation, 0.26 eV is the correction for the cell's size, mostly for the ions' polarisation beyond it. The motion and its forces are only those within the cell. By the forces that set off that motion, the phonons' mean energy is 36 meV, and so the Huang–Rhys factor is 54. That makes the band 0.62 eV wide at half its height in the cold, and 0.80 eV at 300 K. The two states' parabolas cross 0.05 eV up, which is the classical barrier to capture without light. Any error in HSE06's gap passes into these energies.", "At a charge of −3 or above, the vacancy's holes can bond the anions around it in many ways. So further starting structures brought those anions together, or moved one towards the empty site. The most promising new structures, if any, were also relaxed in r²SCAN, and count where it finds them clearly lower. A still lower one isn't ruled out. That near the valence-band top, and at so high a charge, (+3/+2) may not lie in the gap at all, given the error of the correction for the cell's size."]}, "run_times": {"this_property": ["Our DFT code, r²SCAN single point (12 atoms, 60 k-points): 9 s on 4 vCPUs (Intel Xeon Platinum 8375C).", "Our DFT code, HSE06 single point with band energies (12 atoms, 45 k-points, bands at 1 k-point): 47 s on 16 vCPUs (Intel Xeon).", "Our DFT code, r²SCAN single point with band energies (12 atoms, 180 k-points, bands at 4 k-points): 18 s on 4 vCPUs (Intel Xeon).", "Our DFT code, r²SCAN DFPT Γ-point phonons, permittivity and Born charges with their ground state (12 atoms, 60 k-points, further k-points of its own for the field's response): 28 s on 16 vCPUs (AMD EPYC).", "pydefect, finite-size charge corrections, 71 runs: 2 to 4 s each on 4 vCPUs, summing to 3.2 min.", "Its runs, timed or not, include those on the perfect crystal, and any on an element, but not those behind its hull of competing phases."]}}